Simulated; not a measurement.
{"formula": "Lu3ScO6", "space_group": "R-3", "property": "point defect", "of": {"defect": "interstitial Lu"}, "method": {"name": "DD-RSH-CAM supercell at one k-point, with the atoms held where r²SCAN left them after a search in PBEsol, and corrected for its size", "program": "VASP 6.6.1, with our DFT code for the band gap and the permittivities, and pydefect 0.10.1 for the correction"}, "notes": ["Charges from +3 to −3 were calculated, in a supercell of 80 atoms whose images lie 10.8 Å apart. There, at one mean-value k-point, away from Γ, VASP relaxed 18 defect structures with PBEsol, and then, with r²SCAN, the best at each charge that the defect held. A relaxation stops, often at its first step in the second functional, once it is predicted to gain under 4 meV more in the first or 8 meV in the second, and that gain is counted. One that runs out of steps may have up to 50 meV left. The size correction (after Kumagai and Oba) uses a static permittivity of 11.4 to 13.1 by axis.", "Each charge's spin was chosen at a k-point that splits degenerate levels, and in PBEsol unless another came close there, so a higher one may be the true one. Only its likeliest places were calculated, so a lower one may have been missed. Only the nearest neighbours are listed, so longer bonds may be left out.", "The remaining notes are on the crystal's structure and ground state.", "The gap in r²SCAN is typically 20 to 30% too narrow, by our tests."], "caution": "Some of these results are doubtful; see the notes after them.", "structure": {"cell": {"a": 9.266, "c": 10.786}, "sites": [["Lu", "18f", 0.0411, 0.2666, 0.2062], ["Sc", "3a", 0, 0, 0], ["Sc", "3b", 0, 0, 0.5], ["O", "18f", 0.0258, 0.2112, 0.4024], ["O", "18f", 0.0279, 0.1865, 0.8771]], "relaxed_in": "r²SCAN", "starting_structure": "a guess, made by putting other elements into another crystal's structure, and relaxing or resizing it with learned potentials"}, "values": {"host_band_gap_eV": 7.31, "stable_charges": [3, 2, 1, 0, -1], "transition_levels": [{"charges": "+3/+2", "above_valence_band_eV": 4.91, "below_conduction_band_eV": 2.4}, {"charges": "+2/+1", "above_valence_band_eV": 5.38, "below_conduction_band_eV": 1.93}, {"charges": "+1/0", "above_valence_band_eV": 6.64, "below_conduction_band_eV": 0.68}, {"charges": "0/-1", "above_valence_band_eV": 6.85, "below_conduction_band_eV": 0.47}]}, "ground_state": {"method": "r²SCAN", "program": "our DFT code", "energy_above_hull_meV_per_atom": 0, "magnetic_order": "none"}, "notes_on_the_results": {"notes": ["VASP then ran DD-RSH-CAM on seven of the defect's structures and on the perfect cell, with the atoms held. Those are the states that were stable in r²SCAN or might become so, and the hybrid hasn't tested any other charge. The valence-band top is the perfect cell's highest level, moved by r²SCAN's step from its k-point to the true top, and the gap of 7.3 eV is DD-RSH-CAM's by our DFT code. DD-RSH-CAM's share of exact exchange falls from 100% at short range to 25% at long range, which is the inverse of the crystal's electronic permittivity, and is half way between at 0.3 Å.", "As the Fermi level rises through the gap, the defect's charge goes from +3 to +2, then +1, then 0, then −1. (+3/+2) lies 4.91 eV above the valence-band top and 2.40 eV below the conduction-band bottom. (+2/+1) lies 5.38 eV above the valence-band top and 1.93 eV below the conduction-band bottom. (+1/0) lies 6.64 eV above the valence-band top and 0.68 eV below the conduction-band bottom. (0/−1) lies 6.85 eV above the valence-band top and 0.47 eV below the conduction-band bottom.", "Counting from the valence-band top, the study from r²SCAN's energies, in HSE06's gap of 6.0 eV, has (+3/+2) at 3.77 eV; (+2/+1) at 4.26 eV; (+1/0) at 5.40 eV; (0/−1) at 5.60 eV. That puts (+3/+2) 2.18 eV, (+2/+1) 1.69 eV, (+1/0) 0.55 eV and (0/−1) 0.35 eV below HSE06's conduction-band bottom.", "At a charge of +3, it has 6 O at 2.13 to 2.25 Å. At a charge of +2, with one unpaired electron and 65% of the atoms' spin on one Sc, it has 6 O at 2.12 to 2.29 Å, and one Sc atom has moved 0.7 Å away from it. At a charge of +1, it has 6 O at 2.13 to 2.33 Å, and one Sc atom has moved 0.9 Å away from it. At a charge of 0, with one unpaired electron and 32% of the atoms' spin on one Sc, it has 6 O at 2.12 to 2.34 Å, and one Sc atom has moved 0.9 Å away from it. At a charge of −1, with two unpaired electrons and 65% of the atoms' spin on one Sc and three Lu, it has 6 O at 2.12 to 2.34 Å, and one Sc atom has moved 1.0 Å away from it.", "The charge 0 is stable by only 0.10 eV, which is within this method's error, so it may not be stable at all. In the study in r²SCAN, the last electron at a charge of −1 is bound hardly more deeply, if at all, than one that traps itself in the perfect crystal, which gains 0.33 eV with its self-interaction avoided. So it may belong or pass to the host, and that charge may not be stable. In our tests on nine oxides of Zn, Cd or main-group metals, DD-RSH-CAM's gap was always wider than the measured one, by 0.7 eV on average. So this gap may be too wide, and levels may lie nearer one edge or both than is given."], "on_the_method": {"known_error": "This sort of defect wasn't checked systematically, but donors' levels deeper than 0.1 eV were 0.4 eV from measured ones on average, and anion vacancies' 0.2 eV."}}, "run_times": {"this_property": ["Our DFT code, r²SCAN DFPT permittivity and Born charges with their ground state (20 atoms, 54 k-points, further k-points of its own for the field's response): 14 s on 16 vCPUs (AMD EPYC).", "Our DFT code, RPA@r²SCAN dielectric matrix at one q-point with its ground state (20 atoms, 4 k-points, 1,115 empty bands, 150 eV screening cutoff): 56 s on 16 vCPUs (Intel Xeon).", "Our DFT code, DD-RSH-CAM single point (20 atoms, 3×3×3 k-mesh): 51 s on 16 vCPUs (AMD EPYC).", "Our DFT code, r²SCAN single point (20 atoms, 54 k-points): 12 s on 4 vCPUs (AMD EPYC).", "Our DFT code, HSE06 single point (20 atoms, 3×3×3 k-mesh): 44 s on 16 vCPUs (AMD EPYC).", "Our DFT code, r²SCAN single point with band energies (20 atoms, 81 k-points, bands at 4 k-points): 15 s on 4 vCPUs (AMD EPYC).", "Our DFT code, r²SCAN DFPT Γ-point phonons, permittivity and Born charges with their ground state (20 atoms, 54 k-points, further k-points of its own for the field's response): 61 s on 16 vCPUs (AMD EPYC).", "pydefect, finite-size charge corrections, 30 runs: 2 to 3 s each on 4 vCPUs, summing to 70 s.", "Its runs, timed or not, include those on the perfect crystal, and the semilocal search for the defect's structures."]}}